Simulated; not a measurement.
{"subject": "A step of wet etching: the Si–N bond of Si(OH)₃–NHSi(OH)₃, attacked in water by F⁻, with 3 further water molecules", "context": "The cluster is a free molecule that stands for one site of silicon nitride, with no lattice to hold it. The etchant is met in ammonium fluoride and buffered HF. Clusters and etchants are crossed systematically, so this needn't be a workable etch, and one step's rate isn't a film's etch rate.", "cluster_smiles": "O[Si](O)(O)[NH:2][Si:1](O)(O)O", "etchant_smiles": "[F-:3]", "numbered_atoms": "1 is the centre, 2 leaves it, and 3 or an atom like it attacks. Protons on N, O, S and halogens are free to move, so the names are of the starting forms.", "total_charge": -1, "method": {"search": "A learned potential (OrbMol-v2), with a correction for the solvent that we fitted to DFT, searched at random for the complexes, intermediates and saddles, with protons passing directly or by way of the other molecules. It kept only paths on which the named etchant breaks the named bond, though a water may bind the centre too, and which leave the cluster's other bonds whole. So an attack by another of the molecules, on another bond or on a capping group may be faster. Most of that search ran on a quicker network that we taught to copy the potential, which then refined the lowest. All structures are closed shells, so no path by way of radicals, or of the solid's own electrons and holes, was searched.", "structures_and_vibrations": "B3LYP-D4 in PySCF, in a C-PCM continuum of water with SMD's radii (but at least 2 Å for metals), then converged the lowest candidates, followed each saddle downhill to both its ends by relaxations in short steps, and gave the vibrations, by differences of its forces. Its basis is def2-SVP on H to F, and def2-TZVP on heavier atoms without the main groups' f functions, with diffuse functions on N, chalcogens and halogens. Every structure, vibration and energy here is from DFT or beyond. ", "energies": "Final energies are single points by PySCF, in the def2-TZVPD basis with density fitting, in SMD's continuum of water at 25 °C, with SMD18's radii for Br and I and at least 2 Å for each metal. Elements past Kr have def2's scalar-relativistic core potentials, and there is no other relativity, no spin–orbit coupling and no counterpoise correction. The second continuum is C-PCM, with 1.2 times the van der Waals radii (1.32 Å for H, and at least 2.4 Å for metals) and no surface tensions. The values in a vacuum are on the same structures. There most ions with two or more negative charges don't bind their last electrons, which only the basis holds in. CCSD(T) is a composite estimate of its basis limit in a vacuum, with ωB97M-V's solvation energy added: Hartree–Fock in quadruple zeta, MP2's correlation extrapolated from triple and quadruple zeta (both by PySCF), and Psi4's DLPNO-CCSD(T) less its local MP2 in triple zeta, with its normal cut-offs, but for a tight one on pairs and looser ones on triples. The bases are jun-cc-pV(n+d)Z for H, B to F and Al to Cl, cc-pwCVnZ for the d block, and aug-cc-pwCVnZ less its highest diffuse shell for the heavier p block, with core potentials from Cu on. The d block's outer cores and the heavier p block's d shells are correlated, and other cores are frozen. On 14 small reactions of ours, the local approximation was 0.014 eV (0.6% of their mean size) from canonical CCSD(T) on average, and at most 0.04 eV (3%), and bound every complex a little too weakly.", "charges_and_bond_orders": "Charges, Wiberg's bond orders (both in intrinsic atomic orbitals) and frontier levels are ωB97M-V's in SMD. Atoms are numbered by their lines in that point's own structure, and angles are in degrees.", "free_energies": "A free energy adds to each method's energy the zero-point and thermal terms of a rigid rotor and harmonic oscillator, with Grimme's free-rotor entropy for soft modes, at 1 mol/L. Each state is the lowest arrangement that was found for it, with no symmetry number or entropy of conformers, so values are for one bond. Changes of conformer and of hydrogen bonds, the moves of protons away from an intermediate's centre or within the reactants' and products' complexes, and a metal's uptake of water are all taken to be fast.", "barriers_and_rates": "The barrier is the largest rise in free energy along the path, from the separate reactants, their complex, or any intermediate that is reached before that rise's top. B3LYP-D4, with estimated thermal terms, judges which minima off the path are so reached. But where such a minimum seemed deep enough to raise the barrier, and its way in lay within about 30 kJ/mol of that top, ωB97M-V at 25 °C settles it for all methods. Every method's barrier is along the path that is lowest by ωB97M-V, which needn't be its own lowest. Rates are Eyring's, with no tunnelling or recrossing. The continuum is that of pure water at 25 °C at every temperature, which is a rough stand-in for a hot or concentrated bath, and its own entropy is counted in the energy. Bringing molecules together costs a gas's entropy here, so a barrier from the separate reactants probably grows too fast with temperature, by roughly 15 kJ/mol in 100 K, and these rates give no reliable activation energy."}, "known_errors": "These calculations missed their check against measurements, in every method. On 31 measured rates of molecules in water, ωB97M-V's barriers are 13 kJ/mol (17%) off on average, which is over a hundredfold in rate. It orders 49 of 53 clearly different pairs of molecules' rates rightly, but its differences are about as far off as the measured ones are large. Against 19 etch rates of Si, Ge and their compounds, each taken as one site's barrier, it's 27 kJ/mol (30%) off, and orders only 16 of 21 clear pairs rightly, so it doesn't predict selectivities. Its 22 activation energies are 30 kJ/mol (51%) too low on average. No molecule tested an oxidation, fluoride's attack on Si, or any bond of Si or Ge but Si–O, and nothing tested HfO₂, ZrO₂, a low-k film or any III–V compound but AlN. For Si–N bonds, ωB97M-V's barriers are 38 kJ/mol (40%) too low on average against six etch rates of silicon nitride, and they wrongly make it faster than silica in dilute HF. In our own tests, three new searches in place of the one, with an earlier and less thorough way of following them up, moved 102 barriers by 4 kJ/mol (6%) on average, 13 of them by over 10, and by at most 26. Converging and vibrating the structures again in a triple-zeta basis on every atom moved 21 smaller cases' barriers by 1.2 kJ/mol (1.4%) on average, and by at most 4. The forces leave out the grid's response. Adding it, on a finer grid, moved 34 structures' free energies by 0.3 kJ/mol on average (0.4% of a typical barrier), and by at most 3.", "separate_reactants": {"about": "The zero of every level is the cluster alone at 1 mol/L, and the etchant together with its waters at 1 mol/L, each in the continuum.", "cluster": {"centre": "Si6", "centre's_charge": 1.92, "centre's_neighbours": [{"atoms": "Si6–N5", "group": "NH(Si), which leaves", "length_ang": 1.708, "bond_order": 0.77, "charge": -1.23, "hydrogen_bonds_accepted": 0}, {"atoms": "Si6–O7", "group": "OH", "length_ang": 1.647, "bond_order": 0.72, "charge": -0.89, "hydrogen_bonds_accepted": 1, "angle_from_the_leaving_atom": 103}, {"atoms": "Si6–O8", "group": "OH", "length_ang": 1.639, "bond_order": 0.75, "charge": -0.91, "hydrogen_bonds_accepted": 0, "angle_from_the_leaving_atom": 115}, {"atoms": "Si6–O9", "group": "OH", "length_ang": 1.639, "bond_order": 0.75, "charge": -0.91, "hydrogen_bonds_accepted": 0, "angle_from_the_leaving_atom": 114}], "highest_filled_eV": -10.229, "lowest_empty_eV": 0.48, "imaginary_modes_counted_as_real_per_cm": ["21i"]}, "etchant_with_its_waters": {"molecules": "F⁻ + 3 H₂O", "highest_filled_eV": -11.043, "imaginary_modes_counted_as_real_per_cm": ["44i"]}}, "mechanism": "associative: the centre takes a new group, and the bond breaks afterwards", "lowest_path_found": [{"point": "the reactants' complex", "molecules": "Si₂H₇NO₆ + F⁻ + 3 H₂O", "free_energy_at_25_C_kJ_per_mol": {"ωB97M-V": 7.5, "PBE0-D3(BJ)": 3.3, "r²SCAN-D4": -4.5, "LC-ωPBE-D3(BJ)": 14.4, "ωB97M-V in C-PCM": -1.9}, "energy_without_thermal_terms_by_ωB97M-V_kJ_per_mol": -80.1, "centre": "Si6", "centre's_charge": 1.9, "centre's_neighbours": [{"atoms": "Si6–N5", "group": "NH(Si), which leaves", "length_ang": 1.714, "bond_order": 0.76, "charge": -1.24, "hydrogen_bonds_accepted": 0}, {"atoms": "Si6–O7", "group": "OH", "length_ang": 1.638, "bond_order": 0.75, "charge": -0.93, "hydrogen_bonds_accepted": 1, "angle_from_the_leaving_atom": 110}, {"atoms": "Si6–O8", "group": "OH", "length_ang": 1.645, "bond_order": 0.74, "charge": -0.92, "hydrogen_bonds_accepted": 0, "angle_from_the_leaving_atom": 106}, {"atoms": "Si6–O9", "group": "OH", "length_ang": 1.642, "bond_order": 0.75, "charge": -0.94, "hydrogen_bonds_accepted": 0, "angle_from_the_leaving_atom": 115}]}, {"point": "saddle 1", "what": "Between the two ends of its descents, Si6–F10 forms.", "unstable_mode_per_cm": "168i", "that_mode_mostly_changes": ["Si6–F10"], "free_energy_at_25_C_kJ_per_mol": {"ωB97M-V": 32.3, "PBE0-D3(BJ)": 37.9, "r²SCAN-D4": 28.2, "LC-ωPBE-D3(BJ)": 42.2, "ωB97M-V in C-PCM": 27.1}, "energy_without_thermal_terms_by_ωB97M-V_kJ_per_mol": -51.8, "centre": "Si6", "centre's_charge": 1.87, "centre's_neighbours": [{"atoms": "Si6–N5", "group": "NH(Si), which leaves", "length_ang": 1.719, "bond_order": 0.75, "charge": -1.22, "hydrogen_bonds_accepted": 0}, {"atoms": "Si6–O7", "group": "OH", "length_ang": 1.663, "bond_order": 0.72, "charge": -0.92, "hydrogen_bonds_accepted": 0, "angle_from_the_leaving_atom": 120}, {"atoms": "Si6–O8", "group": "OH", "length_ang": 1.662, "bond_order": 0.72, "charge": -0.92, "hydrogen_bonds_accepted": 0, "angle_from_the_leaving_atom": 119}, {"atoms": "Si6–O9", "group": "OH", "length_ang": 1.698, "bond_order": 0.63, "charge": -0.9, "hydrogen_bonds_accepted": 1, "angle_from_the_leaving_atom": 97}, {"atoms": "Si6–F10", "group": "F", "length_ang": 2.197, "bond_order": 0.21, "charge": -0.67, "hydrogen_bonds_accepted": 2, "angle_from_the_leaving_atom": 85}]}, {"point": "intermediate 1", "what": "an adduct", "molecules": "Si₂H₇NO₆F⁻ + 3 H₂O", "free_energy_at_25_C_kJ_per_mol": {"ωB97M-V": 19.5, "PBE0-D3(BJ)": 22.9, "r²SCAN-D4": 13.6, "LC-ωPBE-D3(BJ)": 28.9, "ωB97M-V in C-PCM": 13.7}, "energy_without_thermal_terms_by_ωB97M-V_kJ_per_mol": -73.3, "centre": "Si6", "centre's_charge": 1.86, "centre's_neighbours": [{"atoms": "Si6–N5", "group": "NH(Si), which leaves", "length_ang": 1.745, "bond_order": 0.72, "charge": -1.22, "hydrogen_bonds_accepted": 0}, {"atoms": "Si6–O7", "group": "OH", "length_ang": 1.683, "bond_order": 0.7, "charge": -0.92, "hydrogen_bonds_accepted": 0, "angle_from_the_leaving_atom": 122}, {"atoms": "Si6–O8", "group": "OH", "length_ang": 1.749, "bond_order": 0.56, "charge": -0.91, "hydrogen_bonds_accepted": 1, "angle_from_the_leaving_atom": 93}, {"atoms": "Si6–O9", "group": "OH", "length_ang": 1.701, "bond_order": 0.65, "charge": -0.89, "hydrogen_bonds_accepted": 1, "angle_from_the_leaving_atom": 120}, {"atoms": "Si6–F10", "group": "F", "length_ang": 1.812, "bond_order": 0.42, "charge": -0.64, "hydrogen_bonds_accepted": 1, "angle_from_the_leaving_atom": 88}]}, {"point": "saddle 2", "what": "Between the two ends of its descents, H20 moves from O12 to N5.", "unstable_mode_per_cm": "1023i", "that_mode_mostly_changes": ["O12–H20", "N5–H20"], "free_energy_at_25_C_kJ_per_mol": {"ωB97M-V": 52.1, "PBE0-D3(BJ)": 45.3, "r²SCAN-D4": 32.4, "LC-ωPBE-D3(BJ)": 56.0, "ωB97M-V in C-PCM": 41.0}, "energy_without_thermal_terms_by_ωB97M-V_kJ_per_mol": -31.5, "centre": "Si6", "centre's_charge": 1.88, "centre's_neighbours": [{"atoms": "Si6–N5", "group": "NH₂(Si), which leaves", "length_ang": 1.916, "bond_order": 0.49, "charge": -1.09, "hydrogen_bonds_accepted": 0}, {"atoms": "Si6–O7", "group": "OH", "length_ang": 1.661, "bond_order": 0.73, "charge": -0.94, "hydrogen_bonds_accepted": 0, "angle_from_the_leaving_atom": 94}, {"atoms": "Si6–O8", "group": "OH", "length_ang": 1.694, "bond_order": 0.67, "charge": -0.9, "hydrogen_bonds_accepted": 1, "angle_from_the_leaving_atom": 89}, {"atoms": "Si6–O9", "group": "OH", "length_ang": 1.693, "bond_order": 0.66, "charge": -0.9, "hydrogen_bonds_accepted": 1, "angle_from_the_leaving_atom": 88}, {"atoms": "Si6–F10", "group": "F", "length_ang": 1.73, "bond_order": 0.49, "charge": -0.66, "hydrogen_bonds_accepted": 0, "angle_from_the_leaving_atom": 176}], "other_changing_bonds": [{"atoms": "N5–H20", "length_ang": 1.267, "bond_order": 0.46}, {"atoms": "O12–H20", "length_ang": 1.258, "bond_order": 0.39}]}, {"point": "intermediate 2", "what": "an adduct", "molecules": "Si₂H₇NO₆F⁻ + 3 H₂O", "free_energy_at_25_C_kJ_per_mol": {"ωB97M-V": 11.4, "PBE0-D3(BJ)": 9.7, "r²SCAN-D4": -0.3, "LC-ωPBE-D3(BJ)": 17.0, "ωB97M-V in C-PCM": 7.3}, "energy_without_thermal_terms_by_ωB97M-V_kJ_per_mol": -79.0, "centre": "Si6", "centre's_charge": 1.9, "centre's_neighbours": [{"atoms": "Si6–N5", "group": "NH₂(Si), which leaves", "length_ang": 2.012, "bond_order": 0.4, "charge": -0.97, "hydrogen_bonds_accepted": 0}, {"atoms": "Si6–O7", "group": "OH", "length_ang": 1.675, "bond_order": 0.7, "charge": -0.93, "hydrogen_bonds_accepted": 0, "angle_from_the_leaving_atom": 85}, {"atoms": "Si6–O8", "group": "OH", "length_ang": 1.683, "bond_order": 0.67, "charge": -0.9, "hydrogen_bonds_accepted": 1, "angle_from_the_leaving_atom": 87}, {"atoms": "Si6–O9", "group": "OH", "length_ang": 1.651, "bond_order": 0.75, "charge": -0.95, "hydrogen_bonds_accepted": 0, "angle_from_the_leaving_atom": 92}, {"atoms": "Si6–F10", "group": "F", "length_ang": 1.71, "bond_order": 0.51, "charge": -0.65, "hydrogen_bonds_accepted": 0, "angle_from_the_leaving_atom": 176}]}, {"point": "saddle 3", "what": "Between the two ends of its descents, Si6–N5 breaks and H19 moves from O8 to O1.", "unstable_mode_per_cm": "103i", "that_mode_mostly_changes": ["N5–Si6"], "free_energy_at_25_C_kJ_per_mol": {"ωB97M-V": 27.5, "PBE0-D3(BJ)": 26.7, "r²SCAN-D4": 12.9, "LC-ωPBE-D3(BJ)": 39.7, "ωB97M-V in C-PCM": 21.5}, "energy_without_thermal_terms_by_ωB97M-V_kJ_per_mol": -56.5, "centre": "Si6", "centre's_charge": 1.96, "centre's_neighbours": [{"atoms": "Si6–N5", "group": "NH₂(Si), which leaves", "length_ang": 2.718, "bond_order": 0.12, "charge": -1.03, "hydrogen_bonds_accepted": 0}, {"atoms": "Si6–O7", "group": "OH", "length_ang": 1.65, "bond_order": 0.71, "charge": -0.89, "hydrogen_bonds_accepted": 1, "angle_from_the_leaving_atom": 79}, {"atoms": "Si6–O8", "group": "OH", "length_ang": 1.609, "bond_order": 0.82, "charge": -0.94, "hydrogen_bonds_accepted": 1, "angle_from_the_leaving_atom": 81}, {"atoms": "Si6–O9", "group": "OH", "length_ang": 1.643, "bond_order": 0.74, "charge": -0.91, "hydrogen_bonds_accepted": 0, "angle_from_the_leaving_atom": 76}, {"atoms": "Si6–F10", "group": "F", "length_ang": 1.642, "bond_order": 0.58, "charge": -0.61, "hydrogen_bonds_accepted": 0, "angle_from_the_leaving_atom": 176}], "other_changing_bonds": [{"atoms": "O1–H19", "length_ang": 1.421, "bond_order": 0.25}, {"atoms": "O8–H19", "length_ang": 1.067, "bond_order": 0.58}]}, {"point": "the products' complex", "molecules": "SiH₄NO₃⁻ + SiH₃O₃F + 3 H₂O", "free_energy_at_25_C_kJ_per_mol": {"ωB97M-V": -12.4, "PBE0-D3(BJ)": -22.4, "r²SCAN-D4": -33.3, "LC-ωPBE-D3(BJ)": -5.2, "ωB97M-V in C-PCM": -22.5}, "energy_without_thermal_terms_by_ωB97M-V_kJ_per_mol": -91.4, "centre": "Si6", "centre's_charge": 1.97, "centre's_neighbours": [{"atoms": "Si6–N5", "group": "NH₂(Si), which leaves", "length_ang": 3.642, "bond_order": 0, "charge": -1.02, "hydrogen_bonds_accepted": 1}, {"atoms": "Si6–O7", "group": "OH", "length_ang": 1.635, "bond_order": 0.74, "charge": -0.92, "hydrogen_bonds_accepted": 1}, {"atoms": "Si6–O8", "group": "OH", "length_ang": 1.613, "bond_order": 0.81, "charge": -0.98, "hydrogen_bonds_accepted": 0}, {"atoms": "Si6–O9", "group": "OH", "length_ang": 1.622, "bond_order": 0.79, "charge": -0.96, "hydrogen_bonds_accepted": 0}, {"atoms": "Si6–F10", "group": "F", "length_ang": 1.616, "bond_order": 0.61, "charge": -0.59, "hydrogen_bonds_accepted": 0}]}], "barrier": {"at_25_C_kJ_per_mol": {"ωB97M-V": 52.1, "PBE0-D3(BJ)": 45.3, "r²SCAN-D4": 36.9, "LC-ωPBE-D3(BJ)": 56.0, "ωB97M-V in C-PCM": 42.9}, "range_over_the_methods_kJ_per_mol": 19.1, "that_range_as_percent_of_ωB97M-V's_barrier": 37, "by_ωB97M-V_it_runs": "from the separate reactants to saddle 2", "its_parts_by_ωB97M-V_kJ_per_mol": {"energy_in_a_vacuum": -149.6, "the_continuum": 118.1, "zero_point_energy": 13.5, "thermal_enthalpy": -11.1, "minus_T_times_entropy": 81.2}, "the_same_rise_by_the_structures'_B3LYP-D4_kJ_per_mol": 61.0}, "rates": [{"celsius": 25, "barrier_by_ωB97M-V_kJ_per_mol": 52.1, "log10_of_the_rate_per_second_with_1_mol_per_L_of_etchant": {"ωB97M-V": 3.7, "PBE0-D3(BJ)": 4.9, "r²SCAN-D4": 6.3, "LC-ωPBE-D3(BJ)": 3.0, "ωB97M-V in C-PCM": 5.3}, "log10_of_the_dilute_rate_constant_from_the_separate_reactants_by_ωB97M-V_L_per_mol_s": 3.7}, {"celsius": 80, "barrier_by_ωB97M-V_kJ_per_mol": 66.3, "log10_of_the_rate_per_second_with_1_mol_per_L_of_etchant": {"ωB97M-V": 3.1, "PBE0-D3(BJ)": 4.1, "r²SCAN-D4": 6.0, "LC-ωPBE-D3(BJ)": 2.5, "ωB97M-V in C-PCM": 4.7}}], "net_reaction": {"about": "That bond's reaction with the neutral reagent, between separate molecules in the continuum with no explicit water, each at 1 mol/L but for water, which is pure. Against eight measured equilibria, ωB97M-V's net reactions are 28 kJ/mol (109%) too favourable for the four in which HF replaces a borate's OH, and 6 (47%) off on average for the rest. Against the NBS tables (Wagman et al., J. Phys. Chem. Ref. Data 11, Suppl. 2, 1982), ωB97M-V in SMD hydrates a lone HF 14 kJ/mol (43%) too weakly, and a water 4 kJ/mol (16%) too strongly, which by itself makes the side with HF too high.", "smiles": "F + O[Si](O)(O)N[Si](O)(O)O >> N[Si](O)(O)O + O[Si](O)(O)F", "free_energy_at_25_C_kJ_per_mol": {"ωB97M-V": -75.5, "PBE0-D3(BJ)": -70.1, "r²SCAN-D4": -78.8, "LC-ωPBE-D3(BJ)": -70.8, "CCSD(T)": -75.3, "ωB97M-V in C-PCM": -75.8}, "energy_without_thermal_terms_by_ωB97M-V_kJ_per_mol": -60.1}, "other_saddles_or_held_points": {"about": "These are the structures' own B3LYP-D4 energies, with no thermal terms, above the reactants' complex. None is on the paths above.", "list": [{"between": ["the reactants' complex", "intermediate 2"], "is_a_saddle": true, "energy_kJ_per_mol": 67.4, "changing_bonds_ang": ["Si–F 2.22"]}, {"between": ["the products' complex", "intermediate 1"], "is_a_saddle": true, "energy_kJ_per_mol": 86.1, "changing_bonds_ang": ["N–Si 1.99", "N–H 1.25", "O–H 1.27"]}]}, "starts_in_the_search": 9730, "series": ["Si(OH)₃ bound to N, in which what changes is the group that leaves", "M(OH)₃–NHM(OH)₃, in which what changes is the element M", "Si(OH)₃–NHSi(OH)₃ with each etchant"], "structures_ang": {"the separate cluster": ["O -0.896 0.297 1.940", "Si 0.588 0.713 1.385", "O 0.859 2.322 1.573", "O 1.784 0.120 2.341", "N 0.717 0.187 -0.244", "Si -0.351 -0.601 -1.319", "O -1.670 -0.917 -0.385", "O -0.733 0.260 -2.660", "O 0.286 -1.947 -2.003", "H -1.456 -0.188 1.298", "H 0.291 2.936 1.086", "H 1.889 -0.842 2.390", "H 1.627 0.395 -0.664", "H -2.486 -1.257 -0.782", "H -1.093 1.152 -2.542", "H 0.642 -2.630 -1.414"], "the reactants' complex": ["O 1.605 -0.047 0.664", "Si 0.982 1.431 1.040", "O 2.167 2.562 1.152", "O 0.331 1.392 2.539", "N -0.133 1.873 -0.190", "Si -1.263 0.935 -1.075", "O -1.760 -0.340 -0.175", "O -2.478 1.969 -1.477", "O -0.700 0.323 -2.490", "F -1.546 -0.346 2.352", "O 1.498 -1.177 -1.826", "O -0.542 -2.801 -0.666", "O 0.401 -2.093 1.909", "H 1.250 -0.833 1.175", "H 2.658 2.795 0.350", "H -0.448 0.761 2.595", "H -0.197 2.878 -0.361", "H -1.742 -0.302 0.836", "H -3.091 1.710 -2.181", "H 0.104 -0.245 -2.407", "H 1.699 -0.739 -0.963", "H 2.326 -1.185 -2.328", "H -1.082 -1.986 -0.554", "H 0.232 -2.479 -1.169", "H 0.104 -2.520 1.074", "H -0.376 -1.538 2.176"], "saddle 1": ["O 1.676 -0.159 -2.269", "Si 1.055 0.825 -1.121", "O 2.199 1.135 0.028", "O 0.694 2.201 -1.952", "N -0.307 0.113 -0.366", "Si -0.892 -0.005 1.246", "O -2.135 0.972 1.762", "O 0.135 -0.547 2.435", "O -1.798 -1.423 1.022", "F 0.245 1.840 1.605", "O -0.359 3.839 0.007", "O -0.658 -3.458 -0.386", "O 1.758 -2.725 -1.450", "H 1.739 -1.119 -2.020", "H 1.751 1.487 0.833", "H 0.281 2.897 -1.386", "H -0.873 -0.445 -1.008", "H -1.828 1.858 2.006", "H 0.714 0.155 2.768", "H -2.336 -1.711 1.773", "H -1.324 3.919 -0.040", "H -0.190 3.134 0.686", "H -1.292 -3.678 -1.085", "H -1.091 -2.730 0.129", "H 0.874 -2.991 -1.086", "H 1.960 -3.384 -2.131"], "intermediate 1": ["O 1.958 -1.916 -0.072", "Si 2.032 -0.283 0.029", "O 1.938 0.207 1.601", "O 3.538 -0.004 -0.596", "N 0.781 0.503 -0.826", "Si -0.511 1.578 -0.358", "O -0.674 3.110 -1.038", "O 0.389 2.205 1.004", "O -1.750 1.036 0.673", "F -1.480 0.932 -1.746", "O -0.748 -0.846 2.457", "O -0.548 -2.781 0.447", "O -1.937 -1.738 -1.733", "H 1.060 -2.308 0.106", "H 1.408 1.054 1.634", "H 3.796 0.922 -0.716", "H 0.633 0.103 -1.753", "H -1.196 3.106 -1.852", "H -0.144 2.709 1.634", "H -2.493 0.628 0.205", "H 0.202 -0.622 2.450", "H -1.154 -0.146 1.893", "H -0.717 -2.162 1.196", "H -1.064 -2.412 -0.309", "H -1.767 -0.770 -1.788", "H -1.552 -2.105 -2.543"], "saddle 2": ["O 1.818 -1.403 -2.150", "Si 0.379 -1.269 -1.369", "O 0.088 -2.508 -0.330", "O -0.748 -1.264 -2.543", "N 0.384 0.178 -0.382", "Si 1.672 0.344 1.028", "O 1.204 1.888 1.426", "O 2.902 0.108 -0.113", "O 0.943 -0.999 1.755", "F 2.854 0.390 2.289", "O -1.170 3.033 0.491", "O -1.977 0.508 0.445", "O -3.174 -0.831 -1.483", "H 2.522 -0.964 -1.623", "H 0.342 -2.256 0.588", "H -1.692 -1.173 -2.234", "H 0.493 0.995 -0.993", "H 0.399 2.278 1.019", "H 3.790 0.092 0.273", "H -0.788 0.314 0.082", "H 1.390 -1.296 2.561", "H -1.560 3.542 1.218", "H -1.617 2.137 0.523", "H -2.070 0.127 1.330", "H -2.806 -0.336 -0.684", "H -3.578 -1.636 -1.124"], "intermediate 2": ["O 0.725 -0.409 1.273", "Si -0.770 0.115 1.287", "O -1.016 1.731 1.304", "O -1.702 -0.400 2.546", "N -1.542 -0.514 -0.229", "Si -0.585 -0.673 -1.992", "O -1.821 -1.730 -2.390", "O -0.818 0.985 -2.161", "O 0.786 -1.233 -1.261", "F 0.112 -0.803 -3.548", "O 2.617 1.318 0.514", "O 0.581 2.846 -0.576", "O 1.600 -2.056 3.177", "H 0.169 2.247 -1.235", "H -0.460 2.260 0.672", "H -1.591 -1.315 2.844", "H -1.860 -1.473 -0.046", "H -1.748 -2.083 -3.289", "H -0.578 1.303 -3.045", "H 0.861 -1.041 -0.288", "H -2.410 0.000 -0.415", "H 1.949 0.639 0.821", "H 1.401 2.376 -0.289", "H 1.271 -1.423 2.478", "H 3.167 0.853 -0.134", "H 1.662 -1.522 3.982"], "saddle 3": ["O 0.818 -0.210 1.741", "Si -0.749 -0.300 2.033", "O -1.561 1.140 1.992", "O -0.980 -0.897 3.568", "N -1.463 -1.310 0.808", "Si -0.161 -1.187 -1.574", "O -1.158 0.122 -1.699", "O 1.104 -1.003 -0.598", "O -0.921 -2.644 -1.598", "F 0.557 -1.192 -3.051", "O 3.104 0.743 -1.334", "O 1.810 2.112 0.806", "O -0.720 2.498 -0.238", "H 2.349 1.781 0.056", "H -1.352 1.710 1.210", "H -1.897 -1.015 3.859", "H -1.317 -2.314 0.911", "H -1.406 0.378 -2.602", "H 0.998 -0.689 0.415", "H -0.763 -3.183 -2.389", "H -2.448 -1.154 0.595", "H 2.415 0.057 -1.164", "H 1.466 1.276 1.230", "H 0.225 2.456 0.051", "H 2.884 1.105 -2.205", "H -0.834 1.721 -0.824"], "the products' complex": ["O 0.609 -0.913 1.353", "Si -0.917 -0.658 1.724", "O -1.454 0.894 1.585", "O -1.137 -1.036 3.330", "N -1.953 -1.614 0.680", "Si 0.344 -0.975 -2.074", "O 0.514 0.648 -2.167", "O 1.298 -1.643 -0.957", "O -1.230 -1.333 -1.921", "F 0.799 -1.589 -3.498", "O 2.312 1.069 1.465", "O 2.691 1.698 -1.123", "O -1.449 2.081 -0.867", "H 2.697 2.665 -1.190", "H -1.461 1.311 0.686", "H -2.015 -0.867 3.704", "H -1.837 -2.625 0.778", "H 1.360 1.061 -1.814", "H 1.044 -1.378 0.019", "H -1.562 -1.421 -0.963", "H -2.951 -1.414 0.771", "H 1.658 0.299 1.461", "H 2.590 1.501 -0.151", "H -2.287 1.923 -1.328", "H 3.110 0.726 1.894", "H -0.774 1.592 -1.395"]}, "run_times": ["search by a learned potential (OrbMol-v2) plus a model of solvation (26 atoms): 669 s on 32 vCPUs (Intel Xeon).", "convergence of saddles, with the descents to their ends, by B3LYP-D4 in C-PCM water, in PySCF, 5 runs (26 atoms): 468 to 735 s each on 8 vCPUs (AMD EPYC, Intel Xeon).", "relaxation of the lowest candidates by B3LYP-D4 in C-PCM water, in PySCF, 6 runs (16 to 26 atoms): 48 to 412 s each on 8 vCPUs (AMD EPYC).", "vibrations by B3LYP-D4 in C-PCM water, in PySCF, 8 runs (16 to 26 atoms): 183 to 1,146 s each on 16 vCPUs (AMD EPYC, Intel Xeon).", "search by a learned potential (OrbMol-v2) plus a model of solvation, 2 runs (10 to 16 atoms): 170 to 177 s each on 16 vCPUs (AMD EPYC, Intel Xeon).", "relaxation of the lowest candidates by B3LYP-D4 in C-PCM water, in PySCF, 4 runs (2 to 10 atoms): 12 to 149 s each on 4 vCPUs (AMD EPYC, Intel Xeon).", "vibrations by B3LYP-D4 in C-PCM water, in PySCF, 4 runs (2 to 10 atoms): 7 to 106 s each on 4 vCPUs (AMD EPYC, Intel Xeon).", "search by a learned potential (OrbMol-v2) plus a model of solvation, 3 runs (2 to 10 atoms): 11 to 237 s each on 4 vCPUs (AMD EPYC).", "def2-TZVPD single points in PySCF, in four functionals in SMD water, and in ωB97M-V also in C-PCM and a vacuum, 7 runs (26 atoms): 450 to 886 s each on 8 vCPUs (AMD EPYC).", "def2-TZVPD single points in PySCF, in four functionals in SMD water, and in ωB97M-V also in C-PCM and a vacuum, 5 runs (2 to 16 atoms): 11 to 315 s each on 4 vCPUs (AMD EPYC, Intel Xeon)."]}